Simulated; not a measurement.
{"material": "amorphous As₂₀Se₈₀", "family": "selector and phase-change alloys", "design": {"base": "Se", "second": "As", "second_percent": 20, "third": null, "third_percent": 0, "fourth": null, "fourth_percent": 0}, "nominal_atomic_percent": {"As": 20.0, "Se": 80.0}, "method": "One cell of this glass, which learned potentials quenched from the melt and DFT then relaxed. One cell's values scatter about the glass's. The melts were cooled under a load, which was chosen to bring six trial glasses near their measured densities. So fast a quench leaves more disorder than a real glass has, and the composition may really crystallise or unmix. VASP then calculated the cells in r²SCAN+rVV10 at one k-point, without spin. A cell counts as relaxed if no force is over 0.15 eV/Å. A learned potential proposes how the ions follow a strain or a field, and directions in which it slides are pinned. That can leave one cell's modulus a fifth too high. The moduli are Voigt's averages, an upper bound. Neighbours are counted within 0.4 Å of the sum of their covalent radii but not across four-membered rings, and their means are over the atoms. The mean bond length averages each kind of bond's median. The formation energy is from the elements' crystals and molecules, whose runs had their own cutoff and k-meshes, with no correction. The electrons' responses are plain r²SCAN's. The spectrum is of independent electrons on a finer mesh, with the empty bands raised by HSE06's shift. Tauc's line is fitted where α is 100,000 to 400,000 per cm. The index is at 1550 nm, from that spectrum alone. The index leaves out the defects' absorption, below the Tauc gap or under 0.25 eV in r²SCAN. A nearly gapless cell's index can be a fifth from the others'.", "check_against_measurements": {"summary": "Against measurements on chalcogenide films and glasses, this method's mean error, and its root-mean-square error in a change, were: density 3% low and 4% (32 cases, and 1 with no value); Young's modulus 14% low and 20% (32 cases); index 7% high and 11% (18 cases); dielectric constant κ 4% high and 24% (8 cases, and 2 with no value); Tauc gap 22% low and 29% (27 cases). Over amorphous materials of all sorts, they were 1% high and 2% for 50 bond lengths, and 1% high and 13% for 53 coordination numbers. Between like materials the Tauc gap did no better than predicting no change. There were too few cases to judge dielectric constant κ. No formation energy or thermal conductivity was compared.", "properties": {"density": {"bar": "met", "least_change_taken_as_resolved": "10%"}, "Young's modulus": {"bar": "missed, with an error in a change of 20%, against a bar of 13% and 44% for predicting no change", "least_change_taken_as_resolved": "22%"}, "refractive index": {"bar": "missed, with an error in a change of 11%, against a bar of 3.5% and 22% for predicting no change", "least_change_taken_as_resolved": "13%"}, "mean bond length": {"bar": "missed, with an error in a change of 2.7% among films, against a bar of 2% and 22% for predicting no change", "least_change_taken_as_resolved": "4%"}, "mean coordination number": {"bar": "missed, with an error in a change of 13% (15% among films), against a bar of 10% and 69% for predicting no change", "least_change_taken_as_resolved": "17%"}}, "failed": {"Tauc gap, between like materials": "an error in a change of 29%, against a bar of 9% and 24% for predicting no change"}}, "atoms_in_the_cell": {"As": 20, "Se": 80}, "density_g_per_cm3": 4.266, "youngs_modulus_gpa": 11.327, "mean_coordination": 2.22, "mean_bond_length_angstrom": 2.399, "formation_energy_ev_per_atom": 0.04, "static_dielectric_constant": 10.287, "refractive_index": 2.742, "tauc_gap_ev": 1.526, "bulk_modulus_gpa": 10.015, "shear_modulus_gpa": 4.318, "electronic_dielectric_constant": 7.342, "hse06_gap_between_levels_at_gamma_ev": 1.175, "failures": [], "structure_from_the_learned_potential": {"cubic_cell_side_angstrom": 14.426, "positions_angstrom": {"As": [[12.219, 0.061, 0.009], [12.264, 5.821, 0.118], [3.925, 0.634, 10.906], [1.756, 12.841, 2.789], [11.59, 6.916, 3.352], [10.391, 10.979, 7.107], [8.879, 8.438, 9.407], [11.217, 3.461, 9.383], [3.425, 3.747, 3.634], [9.685, 11.856, 10.926], [6.778, 2.295, 11.906], [7.679, 4.824, 4.593], [4.392, 6.214, 14.266], [2.194, 12.018, 10.184], [12.55, 0.352, 11.304], [9.979, 10.424, 14.326], [11.229, 6.519, 7.303], [0.724, 9.41, 6.306], [6.191, 3.588, 1.08], [8.537, 11.945, 2.56]], "Se": [[7.743, 3.112, 2.898], [11.066, 4.665, 5.687], [10.841, 1.172, 12.747], [14.045, 12.355, 1.592], [2.769, 0.903, 5.951], [0.666, 6.173, 11.237], [4.91, 4.97, 9.157], [4.461, 11.846, 11.089], [5.771, 7.842, 11.244], [2.048, 3.805, 1.657], [13.901, 8.731, 13.418], [8.751, 0.541, 8.819], [4.942, 11.501, 3.571], [11.521, 11.753, 12.331], [9.527, 7.885, 11.715], [3.246, 10.974, 2.033], [14.187, 0.616, 13.173], [1.81, 14.415, 10.001], [10.639, 13.632, 9.246], [12.853, 5.164, 2.354], [0.179, 9.21, 2.62], [7.621, 2.156, 14.161], [9.384, 12.684, 0.396], [3.834, 12.161, 7.503], [13.228, 2.407, 10.141], [8.352, 9.759, 12.582], [3.992, 6.948, 9.952], [7.1, 13.596, 9.831], [12.589, 5.391, 8.943], [9.033, 6.313, 8.241], [8.261, 9.758, 1.714], [13.765, 11.332, 8.712], [2.685, 13.632, 13.764], [4.757, 8.381, 13.261], [10.333, 9.332, 5.31], [13.194, 7.539, 11.505], [9.557, 6.73, 1.976], [4.177, 11.869, 13.465], [10.002, 5.042, 0.376], [7.906, 4.214, 10.84], [14.039, 2.42, 6.886], [9.054, 3.57, 6.128], [3.042, 8.686, 6.194], [0.155, 9.091, 8.623], [10.972, 9.523, 8.966], [4.925, 3.855, 12.124], [3.742, 7.312, 1.917], [10.144, 4.224, 11.472], [1.436, 12.224, 4.951], [0.791, 5.086, 13.291], [2.921, 2.66, 11.689], [1.481, 9.75, 12.882], [13.186, 3.884, 13.465], [0.494, 0.298, 6.305], [6.096, 12.493, 6.721], [7.997, 13.365, 11.98], [6.832, 8.946, 6.763], [1.003, 7.287, 3.662], [3.773, 9.91, 8.05], [7.139, 10.929, 8.063], [11.951, 13.913, 4.353], [12.727, 11.568, 6.634], [5.756, 3.888, 5.771], [10.699, 0.956, 3.016], [4.983, 1.4, 8.826], [4.727, 5.821, 3.432], [12.344, 8.736, 1.912], [0.827, 11.921, 12.178], [5.07, 5.829, 6.887], [1.965, 4.731, 5.294], [12.335, 11.931, 3.151], [14.142, 7.327, 5.665], [12.327, 1.892, 1.611], [8.018, 9.418, 4.811], [3.96, 0.699, 0.794], [6.723, 5.778, 0.203], [6.342, 13.036, 2.49], [14.407, 3.543, 4.857], [2.031, 1.425, 1.891], [3.237, 2.451, 7.635]]}}, "structure_relaxed_by_dft": {"cubic_cell_side_angstrom": 14.49, "positions_angstrom": {"As": [[12.394, 0.08, 14.366], [12.312, 5.952, 0.03], [3.924, 0.662, 10.963], [1.842, 13.055, 2.833], [11.869, 6.872, 3.419], [10.188, 10.869, 7.123], [8.831, 8.39, 9.586], [11.166, 3.493, 9.467], [3.673, 3.971, 3.253], [9.445, 11.683, 11.158], [6.854, 2.314, 11.912], [7.785, 5.079, 4.44], [4.565, 6.313, 14.121], [1.903, 12.069, 10.728], [12.815, 0.251, 11.152], [9.997, 10.311, 0.036], [11.253, 6.583, 7.451], [0.629, 9.342, 6.376], [6.35, 3.806, 0.964], [8.372, 11.891, 2.61]], "Se": [[7.898, 3.333, 2.788], [11.198, 4.687, 5.853], [10.944, 0.759, 12.535], [14.272, 12.553, 1.561], [3.328, 0.84, 5.74], [0.656, 6.712, 11.193], [4.973, 5.047, 8.819], [4.277, 11.915, 11.39], [5.54, 7.974, 10.892], [2.174, 4.066, 1.339], [13.909, 8.902, 13.751], [8.781, 0.356, 9.245], [4.895, 11.849, 3.883], [11.33, 11.33, 12.524], [9.571, 7.673, 11.782], [3.135, 11.047, 2.516], [14.344, 0.699, 13.07], [1.783, 14.446, 10.141], [10.499, 13.241, 9.433], [13.168, 5.287, 2.226], [0.262, 9.311, 3.043], [7.697, 2.241, 14.18], [9.392, 12.618, 0.515], [3.892, 12.368, 7.864], [13.241, 2.331, 9.913], [8.318, 9.086, 13.196], [3.771, 6.76, 9.807], [7.033, 13.529, 10.147], [12.545, 5.448, 9.146], [9.011, 6.331, 8.289], [7.915, 9.75, 1.763], [13.688, 11.407, 8.667], [2.859, 13.823, 14.132], [4.663, 8.445, 12.984], [10.047, 9.035, 5.454], [13.237, 7.989, 11.671], [9.806, 6.877, 1.989], [4.21, 11.956, 13.754], [10.15, 5.058, 0.546], [7.987, 4.235, 10.88], [14.296, 1.82, 6.319], [9.073, 3.754, 5.999], [3.071, 9.055, 6.253], [0.06, 9.16, 8.684], [10.859, 9.569, 9.056], [5.039, 3.936, 11.873], [3.648, 7.472, 1.618], [10.195, 4.122, 11.625], [0.977, 12.444, 5.036], [0.8, 5.286, 13.055], [2.974, 2.753, 11.645], [1.456, 9.906, 13.337], [13.248, 4.133, 13.22], [1.296, 14.295, 6.48], [6.138, 12.469, 6.958], [7.906, 13.207, 12.328], [6.562, 8.832, 6.909], [1.129, 7.3, 3.819], [3.578, 10.118, 8.274], [7.044, 10.76, 8.232], [12.159, 14.215, 4.176], [12.534, 11.472, 6.635], [5.808, 4.075, 5.492], [10.856, 1.137, 2.838], [5.087, 1.227, 8.86], [4.73, 6.209, 3.247], [12.514, 8.893, 2.213], [0.775, 12.164, 12.858], [4.781, 5.914, 6.538], [2.069, 4.431, 5.081], [12.481, 12.176, 3.046], [0.016, 7.08, 5.951], [12.395, 2.038, 1.309], [7.755, 9.252, 4.921], [4.272, 1.035, 0.744], [6.889, 6.03, 0.141], [6.251, 13.15, 2.472], [0.274, 2.995, 4.416], [2.238, 1.746, 1.714], [3.53, 2.366, 7.495]]}}, "run_times": ["melt and quench on a learned NEP in LAMMPS, and an anneal on PET-MAD-S 1.6, 6 runs (100 atoms): 1,060 to 1,112 s each on 4 vCPUs (AMD EPYC).", "r²SCAN+rVV10 relaxation in VASP, 6 runs (100 atoms): 702 to 1,807 s each on 16 vCPUs (AMD EPYC).", "r²SCAN response to a field in VASP, 4 runs (100 atoms): 1,516 to 2,771 s each on 16 vCPUs (AMD EPYC).", "r²SCAN+rVV10 force constants in VASP, 4 runs (100 atoms): 641 to 797 s each on 16 vCPUs (AMD EPYC, Intel Xeon).", "r²SCAN+rVV10 elastic constants in VASP, 6 runs (100 atoms): 670 to 1,295 s each on 16 vCPUs (AMD EPYC, Intel Xeon).", "HSE06 levels in VASP, 4 runs (100 atoms): 217 to 262 s each on 16 vCPUs (AMD EPYC).", "r²SCAN optical spectrum in VASP, 4 runs (100 atoms): 428 to 888 s each on 16 vCPUs (AMD EPYC)."]}